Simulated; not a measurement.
{"material": "rutile TiO₂ with 2 B for Ti and 1 O vacancy in 16 formula units, in the lowest arrangement found, stress-free", "wanted": "its energy against competing phases", "series": ["rutile TiO₂ with 2 M for Ti and 1 O vacancy in 16 formula units, in the lowest arrangement found, stress-free: M changes", "rutile TiO₂ with n times 2 B for Ti and 1 O vacancy, in the lowest arrangement found, stress-free: the share changes"], "method": "Plane-wave PAW DFT in VASP 6.6.1 (a patched build, r10 and r13), at 0 K and without spin, in a neutral periodic cell, Ti₁₄B₂O₃₁. It has a cutoff of 600 eV, mostly the GW potentials, a correction for Pulay stress, and 8 k-points, moved a quarter of a step off Γ. The learned potential PET-MAD relaxed all 44 distinct arrangements of the added and missing atoms. It then searched for distortions from 218 shaken starts, and PBEsol relaxed its lowest 3 minima and went on from the lowest. The arrangements had two searches, of which the second and longer favoured symmetric ones, and replaced the first only if PBEsol put it 3 meV per formula unit lower. Each functional relaxed the atoms and the lattice itself, and went on downhill wherever a vibration at Γ was unstable, alone or with a strain, whose stiffness was taken from the learned potential. So only distortions with this cell's period were tried. Each other phase has its own search and relaxations, in a cell and on a k-mesh of its own. The α-PbO₂-type and brookite cells had no test of their vibrations in DFT. PBEsol had put another form of the anatase cell, with 2.7% less volume, within 16 meV per formula unit of its own, so r²SCAN+rVV10 and the LDA then relaxed it too. That gave no minimum of this phase over 0.5 meV per formula unit below the one that each functional already had, which may be such a form itself. HSE06's energies are for the r²SCAN+rVV10 structures, as PBEsol's on a fine k-mesh plus the hybrid's change from it on a coarse one.", "definitions": "A formula unit is that of the undoped host, TiO₂, with its share of any added or missing atoms. Energies have no zero-point or thermal part, and no surfaces. A cell's framework is the bonds of the cations on Ti's sites, up to 1.3 times each one's mean length. The cell counts as its phase while it keeps most of the ideal framework's bonds, gains few others, and keeps roughly its shape, so it may be tilted, distorted, or rebuilt around a dopant. Coordinations are Hoppe's effective ones.", "known_errors": ["Against measurements, where the first method is judged by marks that were set beforehand.", "The enthalpy from undoped rutile to anatase, brookite and α-PbO₂-type TiO₂, in r²SCAN+rVV10, PBEsol, the LDA and HSE06: 3 changes are off by 169%, 287%, 240% and 305% of their mean size (mark 50%); the sign is right in 0, 0, 0 and 0 of 3 (mark 100%). That misses.", "Every method here puts undoped anatase, brookite and α-PbO₂-type TiO₂ below rutile, though all three are measured to lie above it.", "In four cases, finer k-meshes moved these energies by up to 1.5 meV per formula unit (6% of that difference), and HSE06's by up to 4 meV (1% of that one).", "A doped cell is one arrangement, and not an average over them. So the arrangement, and the cell's shape, can decide the sign of a change, and of a trend with the share.", "The learned potential slightly favours polar forms. Of the first 135 cells that were searched again from another seed, two ended lower, by 1 and 4 meV per formula unit. "], "the anatase phase's energy over the rutile one's, in meV per formula unit": {"r²SCAN+rVV10": 39.1, "PBEsol": -20.4, "LDA": 18.0, "HSE06": -56.0, "methods_agree_on_the_sign": "no"}, "the α-PbO₂-type phase's energy over the rutile one's, in meV per formula unit": {"r²SCAN+rVV10": 9.1, "PBEsol": 12.9, "LDA": 7.4, "HSE06": 25.3, "methods_agree_on_the_sign": "yes"}, "the brookite phase's energy over the rutile one's, in meV per formula unit": {"r²SCAN+rVV10": 2.5, "PBEsol": -21.3, "LDA": -7.2, "HSE06": -29.0, "methods_agree_on_the_sign": "no"}, "changes": {"from": "rutile TiO₂, stress-free", "the anatase phase's energy over the rutile one's, in meV per formula unit": {"r²SCAN+rVV10": 43.4, "PBEsol": 42.4, "LDA": 52.6, "HSE06": 35.3, "methods_agree_on_the_sign": "yes"}, "the α-PbO₂-type phase's energy over the rutile one's, in meV per formula unit": {"r²SCAN+rVV10": 35.7, "PBEsol": 35.3, "LDA": 35.9, "HSE06": 31.5, "methods_agree_on_the_sign": "yes"}, "the brookite phase's energy over the rutile one's, in meV per formula unit": {"r²SCAN+rVV10": 18.2, "PBEsol": 20.0, "LDA": 24.2, "HSE06": 11.8, "methods_agree_on_the_sign": "yes"}}, "each_phase_in_r²SCAN+rVV10": {"rutile": {"space_group": "P1", "a_b_c_A": [4.602, 4.583, 2.925], "volume_per_formula_unit_A3": 30.84, "mean_bond_A_and_coordination": {"Ti": [1.935, 5.5], "B": [1.389, 3.0]}, "framework's_bonds": {"ideal": 93, "lost": 4, "new": 0}, "largest_shift_from_an_ideal_site_A": 1.14, "HSE06_gap_eV": 3.7}, "anatase": {"space_group": "P-1", "a_b_c_A": [3.762, 3.798, 9.621], "volume_per_formula_unit_A3": 34.36, "mean_bond_A_and_coordination": {"Ti": [1.931, 5.6], "B": [1.372, 3.0]}, "framework's_bonds": {"ideal": 93, "lost": 5, "new": 0}, "largest_shift_from_an_ideal_site_A": 1.2, "HSE06_gap_eV": 3.83}, "α-PbO₂-type": {"space_group": "P1", "a_b_c_A": [4.584, 5.465, 4.847], "volume_per_formula_unit_A3": 30.35, "mean_bond_A_and_coordination": {"Ti": [1.929, 5.3], "B": [1.385, 3.0]}, "framework's_bonds": {"ideal": 93, "lost": 4, "new": 0}, "largest_shift_from_an_ideal_site_A": 1.12, "HSE06_gap_eV": 4.23}, "brookite": {"space_group": "P1", "a_b_c_A": [9.167, 5.464, 5.112], "volume_per_formula_unit_A3": 32.01, "mean_bond_A_and_coordination": {"Ti": [1.926, 5.4], "B": [1.38, 3.0]}, "framework's_bonds": {"ideal": 93, "lost": 5, "new": 0}, "largest_shift_from_an_ideal_site_A": 1.19, "HSE06_gap_eV": 4.0}}, "run_times": ["a search with the learned potential PET-MAD, 4 runs (47 atoms): 305 to 613 s each on 16 vCPUs (AMD EPYC).", "a search with the learned potential PET-MAD, 4 runs (47 atoms): 315 to 462 s each on 32 vCPUs (AMD EPYC).", "PBEsol relaxation in VASP, 19 runs (47 atoms): 147 to 729 s each on 32 vCPUs (AMD EPYC, Intel Xeon).", "PBEsol forces on displaced atoms in VASP, 29 runs (47 atoms): 975 to 4,513 s each on 32 vCPUs (AMD EPYC, Intel Xeon).", "r²SCAN+rVV10 relaxation in VASP, 7 runs (47 atoms): 552 to 1,457 s each on 32 vCPUs (AMD EPYC, Intel Xeon).", "PBEsol permittivity and Born charges by perturbation theory in VASP, 3 runs (47 atoms): 1,748 to 4,239 s each on 32 vCPUs (AMD EPYC, Intel Xeon).", "r²SCAN+rVV10 forces on displaced atoms in VASP, 14 runs (47 atoms): 853 to 1,863 s each on 32 vCPUs (AMD EPYC).", "LDA relaxation in VASP, 5 runs (47 atoms): 101 to 610 s each on 32 vCPUs (AMD EPYC, Intel Xeon).", "LDA forces on displaced atoms in VASP, 8 runs (47 atoms): 235 to 1,366 s each on 32 vCPUs (AMD EPYC, Intel Xeon).", "r²SCAN+rVV10 relaxation under constant forces in VASP, 2 runs (47 atoms): 1,717 to 1,924 s each on 32 vCPUs (AMD EPYC).", "r²SCAN+rVV10 levels on a fine mesh in VASP (47 atoms): 1,235 s on 32 vCPUs (AMD EPYC).", "PBEsol relaxation under constant forces in VASP, 2 runs (47 atoms): 734 to 794 s each on 32 vCPUs (AMD EPYC).", "PBEsol levels on a fine mesh in VASP, 5 runs (47 atoms): 517 to 1,075 s each on 32 vCPUs (AMD EPYC, Intel Xeon).", "LDA permittivity and Born charges by perturbation theory in VASP (47 atoms): 2,438 s on 32 vCPUs (AMD EPYC).", "LDA relaxation under constant forces in VASP, 2 runs (47 atoms): 416 to 604 s each on 32 vCPUs (AMD EPYC, Intel Xeon).", "LDA levels on a fine mesh in VASP (47 atoms): 619 s on 32 vCPUs (Intel Xeon).", "HSE06 single point in VASP, 4 runs (47 atoms): 1,119 to 1,580 s each on 32 vCPUs (AMD EPYC, Intel Xeon).", "dielectric-dependent hybrid single point in VASP (47 atoms): 1,092 s on 32 vCPUs (Intel Xeon)."]}